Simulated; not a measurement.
{"formula": "Ba2(HF2)(PF6)F2", "space_group": "P-1", "property": "refractive index and optical absorption", "method": {"name": "r²SCAN by independent particles, moved to HSE06's gap, without excitons, local fields, phonons or spin–orbit coupling", "program": "dft", "known_error": "In our tests on 54 crystals with direct gaps over 1.2 eV, it missed the refractive index measured below the gap by 3% on average, while Abbe numbers were about a quarter too high, and absorption near the edge was often only half the measured."}, "notes": ["The onsets rest on HSE06's gap, which is too narrow in such halides, and leave out excitons, which lower a real edge and so take back part of that error. In our tests on five, that gap lay from 1.5 eV under the measured edge of absorption to 0.3 above it.", "The remaining notes are on the crystal's structure and ground state.", "The gap of a halide in r²SCAN is typically 25 to 35% too narrow, by our tests."], "structure": {"cell": {"a": 4.728, "b": 4.947, "c": 9.007, "alpha": 86.96, "beta": 77.38, "gamma": 81.25}, "sites": [["Ba", "2i", 0.3225, 0.5435, 0.3049], ["P", "1a", 0, 0, 0], ["H", "1f", 0.5, 0, 0.5], ["F", "2i", 0.0991, 0.085, 0.1494], ["F", "2i", 0.1648, 0.2344, 0.9011], ["F", "2i", 0.2059, 0.525, 0.5962], ["F", "2i", 0.2975, 0.7809, 0.9598], ["F", "2i", 0.4079, 0.0234, 0.3926]], "relaxed_in": "r²SCAN", "starting_structure": "a calculated one from the Open Quantum Materials Database"}, "values": {"refractive_index_at_long_wavelengths": 1.45, "electronic_permittivity": 2.09, "refractive_index_at_589_nm": 1.45, "refractive_index_at_589_nm_by_polarisation": {"at 30° from b": 1.43, "at 45° from a": 1.45, "at 30° from c": 1.47}, "birefringence_at_long_wavelengths": 0.037, "birefringence_at_589_nm": 0.038, "abbe_number": 110, "onset_of_direct_absorption_at_1_per_μm_eV": 8.77, "onset_above_band_gap_eV": 0.39, "onset_of_direct_absorption_at_10_per_μm_eV": 10.36, "direct_absorption_at_589_nm_per_μm": 0, "efficiency_of_an_ideal_solar_cell_0.5_μm_thick_by_direct_absorption_percent": 0.0}, "ground_state": {"method": "r²SCAN", "program": "dft", "energy_above_hull_meV_per_atom": 20, "magnetic_order": "none"}, "notes_on_the_results": {"notes": ["Every transition is moved up by 1.27 eV, which makes the least direct gap 8.38 eV, as in HSE06. That is also its band gap.", "The transition across r²SCAN's least direct gap, at Γ, is weak: its Kane energy 2|p|²/m is 0.42 eV, as a mean over polarisations. The first transition at that point whose mean Kane energy is 1 eV or more lies 2.75 eV higher.", "Direct absorption that is under 1 per μm, but can still matter in a thick piece, begins at the least direct gap of 8.38 eV.", "Some polarisation reaches 1 per μm at 8.46 eV, and at 8.83 eV all of them do, a spread of 0.37 eV. The first polarisation lies at 6° from a and the last at 16° from b, 84° apart.", "Up to 15 eV, the mean ε₂, smoothed by 0.1 eV, has a peak of 2.4 at 12.4 eV."]}, "run_times": {"this_property": ["HSE06 single point with band energies (14 atoms, 24 k-points, bands at 4 k-points): 13 s on 16 vCPUs (Intel Xeon).", "r²SCAN single point with independent-particle optics (14 atoms, 96 k-points, 24-point k-mesh for the optics, 108 bands, k·p interpolation between the k-points): 77 s on 4 vCPUs (Intel Xeon).", "r²SCAN single point with independent-particle optics (14 atoms, 96 k-points, 1 k-point for the optics, 43 empty bands): 44 s on 4 vCPUs (Intel Xeon).", "Together these used 12 vCPU-minutes."]}}